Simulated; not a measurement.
{"formula": "Cd2SnSiP4", "space_group": "I-4", "property": "point defect", "of": {"defect": "Sn on Cd's site", "site": ["Cd", "2a", 0, 0, 0]}, "method": {"name": "r²SCAN supercell at one k-point, searched from several starting structures in PBEsol, corrected for its size, and set against HSE06's band edges", "program": "VASP 6.6.1, with our DFT code for the band edges and the permittivity, and pydefect 0.10.1 for the correction", "known_error": "This sort of defect wasn't checked systematically, but donors' levels deeper than 0.1 eV were 0.4 eV from measured ones on average, and anion vacancies' 0.6 eV; formation energies were 0.5 eV off for Schottky and Frenkel pairs, nearly all in halides, and a like calculation of neutral oxygen vacancies was 0.8 eV off."}, "notes": ["The remaining notes are on the crystal's structure and ground state.", "The gap in r²SCAN is typically 20 to 30% too narrow, by our tests."], "caution": "Some of these results are doubtful; see the notes after them.", "values": {"host_band_gap_eV": 1.95, "stable_charges": null, "transition_levels": [{"charges": "+2/+1", "above_valence_band_eV": null, "below_conduction_band_eV": null}, {"charges": "+1/0", "above_valence_band_eV": null, "below_conduction_band_eV": null}], "formation_energy_with_fermi_level_at_valence_band_top_eV": {"+2": -1.13, "+1": null, "0": 1.67, "-1": 3.8, "-2": 5.65, "-3": 8.36}, "formation_energy_with_fermi_level_in_mid_gap_eV": null, "growth_for_these_energies": {"favours_the_defect": "most", "chemical_potentials_from_elements_at_0_K_eV": {"Sn": 0.0, "Cd": -0.5}, "in_equilibrium_with": ["solid CdSnP₂ from the Materials Project", "solid SnP from our own calculations"]}, "opposite_growth": {"chemical_potentials_from_elements_at_0_K_eV": {"Sn": -0.1, "Cd": -0.07}, "in_equilibrium_with": ["solid CdSnP₂ from the Materials Project", "solid CdP₂ from the Materials Project", "solid Cd₃P₂ from the Materials Project"], "adds_to_formation_energy_eV": 0.54}, "unpaired_electrons": {"+2": 0, "+1": 1, "0": 0}}, "structure": {"cell": {"a": 5.81, "c": 11.054}, "sites": [["Cd", "2a", 0, 0, 0], ["Cd", "2c", 0, 0.5, 0.25], ["Sn", "2b", 0, 0, 0.5], ["Si", "2d", 0, 0.5, 0.75], ["P", "8g", 0.2231, 0.2709, 0.6338]], "relaxed_in": "r²SCAN", "starting_structure": "a calculated one, made by putting other elements into a structure from the Materials Project or the Crystallography Open Database and relaxing it with the learned potential PET-OMat"}, "ground_state": {"method": "r²SCAN", "program": "our DFT code", "energy_above_hull_meV_per_atom": 4, "magnetic_order": "none"}, "notes_on_the_results": {"notes": ["Charges from +2 to −4 were calculated, in a supercell of 48 atoms whose images lie 10.7 Å apart. There, at one mean-value k-point, away from Γ, VASP relaxed 25 defect structures with PBEsol, and then, with r²SCAN, the best at each charge that the defect held. A relaxation stops, often at its first step in the second functional, once it is predicted to gain under 4 meV more in the first or 8 meV in the second, and that gain is counted. One that runs out of steps may have up to 50 meV left. The size correction (after Kumagai and Oba) uses a static permittivity of 12.7 to 13.0 by axis. Of two sites it is on the one that is lowest at a charge of +2, by 0.14 eV in PBEsol. Its other charges were started only there, and on another site its levels may differ.", "Aligned by the mean electrostatic potential, HSE06's valence-band top lies 0.27 eV below r²SCAN's, and its conduction-band bottom 0.11 eV above r²SCAN's, whose gap is 1.57 eV with the supercell's settings. These values leave out spin–orbit coupling, which hardly changes the ground state's gap. Unless it is said below, a deep level stays put while those edges move, so its depth changes by that edge's shift.", "The charges' crossing (+2/0) lies 1.40 eV above the valence-band top. No negative state was found to be stable in the gap (though the crossing (0/−2) lies only 0.04 eV inside the conduction band).", "At a charge of +2, it has 4 P at 2.54 Å, where Cd had 4 P at 2.56 Å. At a charge of 0, it has 4 P at 2.67 to 2.78 Å, where Cd had 4 P at 2.56 Å, and lies 0.5 Å off the site. At a charge of +1 the defect has the localised electron. 29% of its orbital is on one Sn, with 42% in all on four P nearby. The Sn's 4 bonds to P, of 2.54 Å, lengthen by 0.10 Å.", "At a charge of −2 it or the atoms near it can rearrange, but the best such structure that was found misses being stable by 0.07 eV where it comes nearest: it has 4 P at 2.74 to 3.02 Å and 1 Sn at 3.01 Å, where Cd had 4 P at 2.56 Å, and lies 0.8 Å off the site, and one P atom has moved 1.2 Å away from the defect's site.", "These energies put the crystal 4 meV per atom above its competing phases of other formulas, which is within the functional's error, so it is taken as level with them, which narrows the chemical potentials' range or fixes them.", "The following capture's numbers are only for information, and aren't settled, since the energy of one of its two charges isn't. At a charge of +1 the defect can capture a hole from the valence-band top, which frees 1.18 eV. The atoms then move, by 1.9 amu^½ Å in mass-weighted distance, and give 0.26 eV to phonons, so the emission peaks at 0.92 eV. Of that relaxation, 0.04 eV is the correction for the cell's size, mostly for the ions' polarisation beyond it. The motion and its forces are only those within the cell. By the forces that set off that motion, the phonons' mean energy is 36 meV, and so the Huang–Rhys factor is 7.2. That makes the band 0.23 eV wide at half its height in the cold, and 0.29 eV at 300 K. The two states' parabolas cross 0.81 eV up, which is the classical barrier to capture without light. Any error in HSE06's gap passes into these energies.", "At a charge of +1 the electron is loosely trapped. In our tests such ones came out up to 1.1 eV deeper than in HSE06, so that charge's energy and levels aren't settled. That charge may be the lowest in mid-gap, so the energy there isn't settled.", "These numbers aren't settled, and are only for information. The charges that came out stable are +2, +1 and 0. With the Fermi level at the valence-band top, the formation energy came out at 0.05 eV at a charge of +1. A localised carrier's energy is from an orbital of the distorted cell without it, and moves with its band edge from r²SCAN to HSE06. Counted from the valence-band top, the runs put the level (+2/+1) at 1.18 eV and the level (+1/0) at 1.62 eV. In mid-gap the formation energy came out at 0.82 eV.", "With the Fermi level at the valence-band top, the formation energy is 10.72 eV at a charge of −4. By these runs that charge is never stable, and in a larger cell the defect may not keep it.", "With the Fermi level less than 0.57 eV above the valence-band top its energy is below zero, so it would form until it had pushed the Fermi level back.", "At a charge of −3, where it isn't stable, the last carriers may be the band's own, which only so small a cell holds near the defect. Only the nearest neighbours are listed, so longer bonds may be left out."]}, "run_times": {"this_property": ["Our DFT code, r²SCAN single point (8 atoms, 4×4×4 k-mesh): 9 s on 4 vCPUs (AMD EPYC).", "Our DFT code, HSE06 single point with band energies (8 atoms, 4×4×4 k-mesh, bands at 2 k-points): 47 s on 16 vCPUs (AMD EPYC).", "Our DFT code, r²SCAN single point with band energies (8 atoms, 5×5×5 k-mesh, bands at 4 k-points): 9 s on 4 vCPUs (AMD EPYC).", "Our DFT code, r²SCAN DFPT Γ-point phonons, permittivity and Born charges with their ground state (8 atoms, 75 k-points, 7×7×7 k-mesh for the density and further k-points of its own for the field's response): 45 s on 16 vCPUs (AMD EPYC).", "pydefect, finite-size charge corrections, 35 runs: 2 to 4 s each on 4 vCPUs (AMD EPYC), summing to 94 s.", "Its runs, timed or not, include those on the perfect crystal, and any on an element, but not those behind its hull of competing phases."]}}